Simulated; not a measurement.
{"formula": "Li2W2O7", "space_group": "P-1", "property": "elastic stiffness", "method": {"name": "r²SCAN, from the stresses under strains of about 1% with the atoms relaxed, at 0 K", "program": "dft", "known_error": "In our tests of r²SCAN on semiconductors and insulators without moments, the bulk modulus was typically 6% from the measured one (167 crystals), and the shear modulus 4%, mostly too high (57)."}, "notes": ["The constants are the independent ones, in Voigt's notation, with x along a and y in the plane of a and b.", "The first three moduli are a polycrystal's, as Hill's means of Reuss's and Voigt's bounds, and they give the sound speeds and the Debye temperature. The hydrostatic bulk modulus is a single crystal's, in the limit of zero pressure. The minimum conductivity is Cahill's estimate of what vibrations alone would carry in the same solid fully disordered, at high temperature, and isn't the crystal's.", "An elastically stable crystal can still have unstable vibrations.", "The values leave out spin–orbit coupling.", "The remaining notes are on the crystal's structure and ground state.", "In a wide-gap oxide of Ti, V, Nb, Ta, Mo or W, the gap in r²SCAN is typically 0 to 15% below the measured edge of absorption, by our tests."], "caution": "The crystal's structure or ground state is in some doubt; see the notes after the results.", "values": {"bulk_modulus_GPa": 63.7, "shear_modulus_GPa": 29.8, "young_modulus_GPa": 77.3, "poisson_ratio": 0.3, "elastically_stable": true, "elastic_constants_GPa": {"C11": 140, "C12": 41.1, "C13": 32.7, "C22": 111, "C23": 52.3, "C33": 85.7, "C44": 32.9, "C55": 39.1, "C66": 26.1, "C14": -0.3, "C15": 6.8, "C16": -3.5, "C24": 9.2, "C25": 4.1, "C26": 2.1, "C34": 5.2, "C35": -5.9, "C36": -7.9, "C45": -2.0, "C46": -0.4, "C56": -13.6}, "density_g_per_cm3": 6.03, "hydrostatic_bulk_modulus_GPa": 61.9, "bulk_modulus_bounds_GPa": [61.9, 65.4], "shear_modulus_bounds_GPa": [25.9, 33.7], "universal_anisotropy_index": 1.6, "bulk_over_shear_modulus": 2.14, "young_moduli_along_x_y_z_GPa": [120, 68.7, 51.7], "linear_compressibilities_along_x_y_z_per_TPa": [4.14, 3.57, 8.45], "longitudinal_sound_speed_km_per_s": 4.14, "transverse_sound_speed_km_per_s": 2.22, "mean_sound_speed_km_per_s": 2.48, "debye_temperature_K": 320, "minimum_lattice_thermal_conductivity_W_per_m_K": 0.89}, "structure": {"cell": {"a": 5.06, "b": 7.049, "c": 8.33, "alpha": 69.66, "beta": 77.44, "gamma": 84.82}, "sites": [["Li", "2i", 0.3093, 0.2394, 0.4046], ["Li", "2i", 0.1409, 0.5024, 0.7666], ["W", "2i", 0.1873, 0.9507, 0.8354], ["W", "2i", 0.3017, 0.7466, 0.3221], ["O", "2i", 0.0497, 0.1063, 0.6323], ["O", "2i", 0.0799, 0.7118, 0.8679], ["O", "2i", 0.1801, 0.9144, 0.0749], ["O", "2i", 0.1789, 0.5217, 0.3201], ["O", "2i", 0.3553, 0.6868, 0.5362], ["O", "2i", 0.3529, 0.2522, 0.7999], ["O", "2i", 0.4607, 0.0623, 0.266]], "relaxed_in": "r²SCAN", "starting_structure": "a calculated one from the Materials Project"}, "ground_state": {"method": "r²SCAN", "program": "dft", "energy_above_hull_meV_per_atom": 0, "magnetic_order": "none"}, "notes_on_the_results": {"notes": ["The remaining notes are on the crystal's structure and ground state.", "The crystal's relaxation moved far from the starting structure."]}, "run_times": {"this_property": ["r²SCAN relaxation in a fixed cell for the elastic constants, 13 runs (22 atoms, 72 k-points): from 12 s (4 steps) to 28 s (8 steps) on 16 vCPUs (AMD EPYC), summing to 4.8 min."]}}